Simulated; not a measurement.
{"formula": "Cs2KMg2F7", "space_group": "I4/mmm", "property": "spin–orbit splittings at the band edges", "method": {"name": "r²SCAN with spin–orbit coupling", "program": "dft", "known_error": "In our tests on 11 semiconductors with no atom heavier than tellurium, r²SCAN's split-off energies were typically 5% under the measured ones (in Carrier and Wei, arXiv:cond-mat/0403409), while its gaps are usually too narrow, and its spin splittings have had only one test against measurement (Sakano et al., arXiv:1205.3005)."}, "notes": ["The bands, and so the gap, were made self-consistent with spin–orbit coupling, with no atom moved.", "The crystal has an inversion, which with time reversal keeps every level twofold, so no band's spins are split.", "Coordinates of k are in the reciprocal axes of the conventional cell.", "The remaining notes are on the crystal's structure and ground state.", "The gap of a halide in r²SCAN is typically 25 to 35% too narrow, by our tests."], "structure": {"cell": {"a": 4.094, "c": 22.824}, "sites": [["Cs", "4e", 0, 0, 0.1848], ["K", "2a", 0, 0, 0], ["Mg", "4e", 0, 0, 0.414], ["F", "2b", 0, 0, 0.5], ["F", "4e", 0, 0, 0.327], ["F", "8g", 0, 0.5, 0.0854]], "relaxed_in": "r²SCAN", "starting_structure": "a calculated one, made by putting other elements into a structure from the Materials Project or the Crystallography Open Database and relaxing it with the learned potential PET-OMat"}, "values": {"r²SCAN_gap_without_the_coupling_eV": 7.42, "r²SCAN_gap_with_the_coupling_eV": 7.39, "valence_top_at": "zone-boundary point k = (0.5, 0.5, 0)", "conduction_bottom_at": "zone-boundary point k = (0, 0, 1)", "valence_spin_splitting_meV": 0, "valence_spin_splitting_coefficient_α_eV_Å": 0, "conduction_spin_splitting_meV": 0, "conduction_spin_splitting_coefficient_α_eV_Å": 0}, "ground_state": {"method": "r²SCAN", "program": "dft", "energy_above_hull_meV_per_atom": 8, "magnetic_order": "none"}, "notes_on_the_results": {"notes": ["Without the coupling, the valence edge at the zone-boundary point k = (0.5, 0.5, 0) has three levels within 42 meV. With it, the second pair of levels there lies 26 meV lower than the first, and the third 76 meV lower. The closest fit to one threefold level has a split-off energy of 56 meV. That doesn't count as a value, since without the coupling another level lies only 39 meV beyond them, and may be among those pairs.", "Without the coupling, the conduction edge isn't a threefold level that lies clear of the other bands, so it gets no split-off energy."]}, "run_times": {"this_property": ["r²SCAN+SOC single point with band energies (12 atoms, 49 k-points, with a search for the band edges over many further k-points): 11 s on 16 vCPUs (Intel Xeon)."]}}